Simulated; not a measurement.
{"formula": "C12H9ClN4O3", "space_group": "Cc", "property": "relaxed structure and formation energy", "method": {"name": "r²SCAN+rVV10", "program": "dft", "known_error": "On molecular and organic crystals with hydrogen in our tests, none with a Hubbard U, it put 14 formation energies 0.1 eV per atom below their measured enthalpies, and made volumes 5% too small, on average. Its competing phases and elements may have used any of our builds. Put on one zero, their energies agreed within 0.13 meV per atom in nine of ten, but about one magnetic run in fifty ended in another state."}, "notes": ["The hull is built from a list of measured and predicted phases of these elements, in the same method. Most of those were relaxed by a learned potential and then loosely by DFT, which in a few left the potential's cell as it was.", "The formation energy leaves out zero-point energy, which matters with so much hydrogen, and in our tests those of compounds rich in N–H bonds lay 0.06 to 0.19 eV per atom below their measured enthalpies.", "The cohesive energy is relative to free atoms, and not to free molecules.", "An organic compound can lie far above the hull and still keep, since its bonds change only over high barriers.", "The groups are judged by their atoms' distances, and leave out bonds to metals.", "A label such as C1 counts that element's sites, in the structure's order.", "The formation energy is relative to graphite, H₂ molecules, O₂ molecules, N₂ molecules and Cl₂ molecules.", "Our list of phases has no other structure of this formula, so none was compared.", "In a crystal of molecules, the gap in r²SCAN+rVV10 was typically 35 to 45% narrower than by G₀W₀ in our tests."], "values": {"formation_energy_eV_per_atom": -0.093, "energy_above_hull_meV_per_atom": 389, "cohesive_energy_eV_per_atom": 5.01, "band_gap_eV": 2.16, "gap_is_direct": true, "least_direct_gap_eV": 2.16, "density_g_per_cm3": 1.58, "volume_Å3_per_atom": 10.64, "magnetic_order": "none", "covalent_groups_of_non_metals_per_formula_unit": {"C12H9ClN4O3": 1}, "dimensions_of_bonding": 0, "is_polar": true, "nearest_neighbours_Å": {"H–N": 1.02, "C–H": 1.08, "C–O": 1.23, "O–N": 1.24, "C–N": 1.32, "C–C": 1.37, "C–Cl": 1.74}, "neighbours": {"C1": "1 N at 1.32 Å, 1 C at 1.40 Å (N–C–C 124°) and 1 Cl at 1.74 Å", "C2, C4, C5, C6, C7 and C9": "1 H at 1.08 Å and 2 C at 1.37 to 1.41 Å (C–C–C 118 to 120°)", "C3": "3 C (1 at 1.39, 1 at 1.40 and 1 at 1.49 Å)", "C8": "1 H at 1.09 Å, 1 N at 1.34 Å and 1 C at 1.39 Å (N–C–C 123°)", "C10 and C12": "1 N at 1.36 to 1.43 Å and 2 C at 1.40 to 1.41 Å", "C11": "1 O at 1.23 Å, 1 N at 1.36 Å and 1 C at 1.49 Å", "H1, H2, H4, H5, H6, H7 and H8": "1 C at 1.08 to 1.09 Å", "H3": "1 N at 1.02 Å, facing 1 O at 1.81 Å (N–H···O 154°)", "H9": "1 N at 1.02 Å, facing 1 N at 2.02 Å (N–H···N 141°)", "O1 and O3": "1 N at 1.24 Å", "O2": "1 C at 1.23 Å", "N1 and N2": "1 H at 1.02 Å, 1 C at 1.36 Å and 1 N at 1.38 Å (C–N–N 119°)", "N3": "2 C at 1.32 and 1.34 Å (118° apart)", "N4": "2 O at 1.24 Å (123° apart) and 1 C at 1.43 Å", "Cl": "1 C at 1.74 Å"}, "lowest_mixture_of_other_formulas": [{"formula": "C", "share_of_atoms": 0.379}, {"formula": "NH4HCO3", "space_group": "Pccn", "share_of_atoms": 0.345, "formation_energy_eV_per_atom": -0.965, "structure_is_from": "the Materials Project"}, {"formula": "NH4Cl", "space_group": "P-43m", "share_of_atoms": 0.207, "formation_energy_eV_per_atom": -0.706, "structure_is_from": "the Materials Project"}, {"formula": "N2", "space_group": "P4_2/mnm", "share_of_atoms": 0.069, "formation_energy_eV_per_atom": -0.047, "structure_is_from": "the Materials Project"}], "energy_above_that_mixture_meV_per_atom": 389}, "structure": {"cell": {"a": 4.529, "b": 24.606, "c": 11.122, "beta": 95.46}, "sites": [["C", "4a", 0, 0.0011, 0], ["C", "4a", 0.0257, 0.271, 0.9328], ["C", "4a", 0.0298, 0.0555, 0.0344], ["C", "4a", 0.0501, 0.256, 0.7181], ["C", "4a", 0.1898, 0.0888, 0.9626], ["C", "4a", 0.2194, 0.3139, 0.9296], ["C", "4a", 0.2442, 0.2988, 0.7145], ["C", "4a", 0.275, 0.0124, 0.8403], ["C", "4a", 0.3121, 0.0674, 0.8635], ["C", "4a", 0.3329, 0.3283, 0.8203], ["C", "4a", 0.4102, 0.4221, 0.644], ["C", "4a", 0.4414, 0.2581, 0.3271], ["H", "4a", 0.2207, 0.1314, 0.9851], ["H", "4a", 0.2827, 0.337, 1.0109], ["H", "4a", 0.3276, 0.1066, 0.2018], ["H", "4a", 0.3256, 0.3103, 0.6299], ["H", "4a", 0.3751, 0.0069, 0.2663], ["H", "4a", 0.4362, 0.093, 0.8071], ["H", "4a", 0.4367, 0.2398, 0.5164], ["H", "4a", 0.4804, 0.2666, 0.137], ["H", "4a", 0.5395, 0.3993, 0.8849], ["O", "4a", 0.1437, 0.3148, 0.4266], ["O", "4a", 0.157, 0.4301, 0.6702], ["O", "4a", 0.1628, 0.3269, 0.2342], ["N", "4a", 0.0326, 0.1303, 0.3201], ["N", "4a", 0.1063, 0.1101, 0.2111], ["N", "4a", 0.1201, 0.0202, 0.4075], ["N", "4a", 0.238, 0.3024, 0.3292], ["Cl", "4a", 0.3085, 0.4551, 0.0831]], "relaxed_in": "r²SCAN+rVV10", "before_relaxation": {"source": "a measured one from the Crystallography Open Database", "space_group": "Cc", "cell": {"a": 4.581, "b": 24.891, "c": 11.278, "beta": 94.09}, "sites": [["C", "4a", 0, 0.0016, 0], ["C", "4a", 0.0153, 0.2718, 0.9271], ["C", "4a", 0.0301, 0.0554, 0.0332], ["C", "4a", 0.0478, 0.2572, 0.7169], ["C", "4a", 0.1896, 0.0879, 0.9611], ["C", "4a", 0.2049, 0.3148, 0.9229], ["C", "4a", 0.241, 0.2998, 0.7125], ["C", "4a", 0.2737, 0.0121, 0.8404], ["C", "4a", 0.3115, 0.0665, 0.8629], ["C", "4a", 0.3214, 0.3291, 0.8154], ["C", "4a", 0.4066, 0.4222, 0.6418], ["C", "4a", 0.438, 0.2565, 0.324], ["H", "4a", 0.2147, 0.125, 0.9794], ["H", "4a", 0.2568, 0.3347, 0.9931], ["H", "4a", 0.2868, 0.1058, 0.1919], ["H", "4a", 0.3191, 0.3091, 0.6394], ["H", "4a", 0.3627, 0.003, 0.2746], ["H", "4a", 0.4182, 0.0884, 0.8123], ["H", "4a", 0.4386, 0.2382, 0.5], ["H", "4a", 0.491, 0.2625, 0.1469], ["H", "4a", 0.4956, 0.3976, 0.8726], ["O", "4a", 0.1398, 0.3132, 0.4229], ["O", "4a", 0.1541, 0.4299, 0.6677], ["O", "4a", 0.1671, 0.3257, 0.2342], ["N", "4a", 0.0205, 0.1296, 0.3161], ["N", "4a", 0.097, 0.1092, 0.2077], ["N", "4a", 0.1174, 0.0203, 0.4071], ["N", "4a", 0.2364, 0.3012, 0.3269], ["Cl", "4a", 0.3081, 0.4565, 0.0835]]}}, "measured": ["Measured at 120 K: a = 4.581 Å, b = 24.891 Å, c = 11.278 Å and β = 94.09° (Wardell et al., Acta Crystallographica B, 2007; COD 2102760). The relaxed volume is 3.8% smaller. In the measured cell, the relaxed fractional coordinates put every atom but H within 0.08 Å of its measured place, and every H within 0.22 Å. A measured place of H is often rough, above all where it was found with X-rays, which hardly see H and put it too near the atom that it is bonded to."], "notes_on_the_results": {"notes": ["DFT reaches this structure both by itself and after a learned potential has taken the relaxation's first steps. No distortion of lower symmetry was looked for, except any that an order of spins or orbitals brings, so the crystal may be unstable against one.", "The strongest bonds, judged by their lengths, form separate C₁₂H₉O₃N₄Cl groups, and the shortest contact between those is H–O at 1.81 Å. Between atoms other than H it is O–N at 2.76 Å.", "No moments survive from a start with parallel spins.", "The band gap is direct, at a point near k = (0.5, 0.06, −0.25). The valence bands are as high at the zone-boundary point k = (0.5, 0.5, 0), to within 0.01 eV. The conduction bands are as low at the zone-boundary point k = (0.5, 0.5, −0.5), to within 0.01 eV. Here k is in the reciprocal axes of the conventional cell."]}, "run_times": {"relaxation_and_ground_state": ["The learned potential PET-MAD, first guess at the structure, which DFT may not use (58 atoms): 31 s on 4 vCPUs (Intel Xeon).", "r²SCAN+rVV10 single point, 2 runs (58 atoms, 20 k-points, spin-polarised): 16 to 30 s each on 16 vCPUs (AMD EPYC).", "r²SCAN+rVV10 relaxation, 4 runs (58 atoms): from 15 s (10 k-points, 10 steps) to 49 s (20 k-points, 15 steps) on 16 vCPUs (AMD EPYC), summing to 1.9 min.", "r²SCAN+rVV10 single point with band energies, 3 runs (58 atoms, 20 k-points): from 29 s (bands at 44 k-points) to 43 s (bands at 65 k-points) on 16 vCPUs (AMD EPYC), summing to 1.8 min.", "Together these used 73 vCPU-minutes."]}}